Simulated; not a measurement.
{"formula": "Ca3Ni2Ga3", "space_group": "Cmcm", "property": "orbital make-up of the electronic states", "method": {"name": "r²SCAN, with Löwdin's projections of the states", "program": "our DFT code", "known_error": "In our tests on 61 crystals, our DFT code and VASP agreed within 0.05 eV on a centre and 1 point on a share nine times in ten, but another choice of orbitals often changes a share by 10 to 60% of itself, and typically moves a centre by 0.1 eV, or by 0.3 for an early metal's d and 0.7 for a metal's p."}, "notes": ["Our DFT code projects the states on free atoms' orbitals, made orthogonal by Löwdin's method, and our own script averages over energy, so counts and shares are approximate.", "A shell's centre is the mean energy of the middle 80% of its filled states, over all its element's atoms, and its marks are the means around their 10% and 90% points. Its count includes its share of the bonds, so a formally empty shell has one too.", "Energies are from the Fermi level, and states are counted down to −12 eV, or −17 for Ga 4s and Ga 4p. A shell may have gaps between its marks, so its centre is a mean and needn't be a level. Weight in a distant band can pull a mark far out, and the centre too.", "Densities of states are of both spins, and are converged to about 5%, except beside narrow peaks and in dips. Those at the Fermi level are averaged over about 0.1 eV, so beside a steep edge they take in its tail.", "The rest of the states lies in shells that aren't named, such as most elements' outer s, or in no orbital, as between the atoms. Most metals' empty p shells aren't projected on, so their neighbours' counts and shares take in part of that weight.", "The empty d shell of Ca is projected on for the shares, and not for the counts.", "The d shell of Ca is wide enough to take in part of the neighbours' states, so its weight at the Fermi level can be too high."], "values": {"filled_shells": {"Ni 3d": {"electrons_per_atom": 9.0, "centre_eV": -1.75, "lower_mark_eV": -2.6, "upper_mark_eV": -1.0}, "Ga 4s": {"electrons_per_atom": 1.5, "centre_eV": -6.18, "lower_mark_eV": -8.3, "upper_mark_eV": -2.4}, "Ga 4p": {"electrons_per_atom": 2.8, "centre_eV": -2.08, "lower_mark_eV": -4.8, "upper_mark_eV": -0.3}}, "states_at_the_fermi_level_per_eV_per_atom": 0.47, "mean_states_per_eV_per_atom_in_ranges_from_the_fermi_level": {"−1.5 to 0 eV": 0.77, "−0.3 to 0 eV": 0.61, "0 to 0.3 eV": 0.46, "0 to 1.5 eV": 0.52}, "shares_at_the_fermi_level_percent": {"Ga 4p": 43, "Ca 3d": 23, "Ni 3d": 23, "Ga 4s": 3, "the rest": 8}, "states_at_the_fermi_level_per_eV_per_atom_of_its_element": {"Ca 3d": 0.29, "Ni 3d": 0.42, "Ga 4s": 0.035, "Ga 4p": 0.54}}, "structure": {"cell": {"a": 4.097, "b": 10.787, "c": 14.95}, "sites": [["Ca", "4c", 0, 0.1397, 0.25], ["Ca", "8f", 0, 0.4383, 0.1066], ["Ni", "8f", 0, 0.2736, 0.608], ["Ga", "4c", 0, 0.8402, 0.25], ["Ga", "8f", 0, 0.1644, 0.0384]], "relaxed_in": "r²SCAN", "starting_structure": "a calculated one from the Alexandria database"}, "ground_state": {"method": "r²SCAN", "program": "our DFT code", "energy_above_hull_meV_per_atom": 41, "magnetic_order": "none"}, "notes_on_the_results": {"notes": ["Within 1.5 eV of the Fermi level the density of states, per eV and atom and averaged over about 0.1 eV, is highest (2.63) at the lower end of that range. Within 1.5 eV of the Fermi level it is lowest (0.37) at +1.05 eV."]}, "run_times": {"this_property": ["Our DFT code, r²SCAN single point with density of states, 2 runs (16 atoms, 243 k-points, 1,445-point k-mesh for the density of states): 74 to 77 s each on 16 vCPUs (AMD EPYC).", "Of these, the runs added for the analysis of the shells (methods run: r²SCAN) used 20 vCPU-minutes.", "Of these, the runs added for the analysis of the Fermi level (methods run: r²SCAN) used 21 vCPU-minutes.", "A calculation may also rest on runs that weren't added for it."]}}